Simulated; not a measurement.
{"formula": "NaLiCO3", "space_group": "P1", "property": "surface energy and band edges", "of": {"face": "(0 0 1)", "terminations": ["Na, with Na at 0.15 Å and O at 0.39 Å beneath it as cut", "Li, with Li at 0.58 Å and O at 0.76 Å beneath it as cut"]}, "method": {"name": "r²SCAN on a slab, with HSE06 for the band edges that are marked so", "program": "dft", "known_error": "In our tests on ten faces, ionisation energies were on average 0.4 eV off in HSE06 and 0.8 in r²SCAN, and up to 1.1 and 1.7 too low (MgO), and seven faces' affinities 0.3 and 0.4 eV off on average, and up to 0.9 and 1.2; the surface energy is untested."}, "notes": ["The band edges are the crystal's own, and leave out the face's states in the gap, which either side may hold.", "The cut breaks 15.0 Na–O (2.31 to 2.85 Å) and 8.6 Li–O (1.88 to 1.99 Å) bonds per nm², for the two new faces together.", "The slab's two sides differ, so its energy and stress are their means, and any pair of numbers is in the order of the terminations.", "The slab is bare and stoichiometric. A learned potential (PET-OMat) chose its cut and starting positions, from which r²SCAN relaxed it, with its middle held. A reconstruction may have been missed.", "The remaining notes are on the crystal's structure and ground state.", "The gap in r²SCAN is typically 20 to 30% too narrow, by our tests."], "caution": "Some of these results are doubtful; see the notes after them.", "values": {"mean_surface_energy_J_per_m2": 0.58, "ionisation_energy_eV": [4.81, 5.44], "electron_affinity_eV": [-0.57, 0.05], "ionisation_energy_hse06_eV": [5.74, 6.38], "electron_affinity_hse06_eV": [-0.9, -0.27], "filled_surface_states_above_valence_top_eV": 0.38, "mean_tensile_surface_stress_averaged_over_directions_N_per_m": 0.6, "outer_atoms_move_out_from_slab_middle_A": [{"Na": -0.31}, {"Li": -0.6}]}, "structure": {"cell": {"a": 3.28, "b": 14.233, "c": 14.248, "alpha": 60.1, "beta": 87.51, "gamma": 87.7}, "sites": [["Na", "1a", 0, 0, 0], ["Na", "1a", -0.0028, 0.0246, 0.6874], ["Na", "1a", 0.0163, 0.7044, 0.3612], ["Na", "1a", 0.0515, 0.6381, 0.0662], ["Na", "1a", 0.072, 0.6745, 0.6754], ["Na", "1a", 0.0747, 0.3142, 0.7146], ["Na", "1a", 0.1143, 0.3248, 0.3518], ["Na", "1a", 0.9572, 0.9942, 0.3861], ["Na", "1a", 0.9935, 0.3556, 0.0355], ["Li", "1a", 0.473, 0.1959, 0.2411], ["Li", "1a", 0.4904, 0.9235, 0.2281], ["Li", "1a", 0.5091, 0.2238, 0.9325], ["Li", "1a", 0.5074, 0.8663, 0.9154], ["Li", "1a", 0.5328, 0.8796, 0.6308], ["Li", "1a", 0.5483, 0.549, 0.584], ["Li", "1a", 0.548, 0.5714, 0.9091], ["Li", "1a", 0.5634, 0.553, 0.2842], ["Li", "1a", 0.6031, 0.268, 0.555], ["C", "1a", 0.0331, 0.7655, 0.8228], ["C", "1a", 0.068, 0.4608, 0.4772], ["C", "1a", 0.5176, 0.7951, 0.4723], ["C", "1a", 0.5227, 0.7809, 0.1427], ["C", "1a", 0.5287, 0.1102, 0.7995], ["C", "1a", 0.5251, 0.1155, 0.4754], ["C", "1a", 0.5451, 0.4476, 0.8085], ["C", "1a", 0.5481, 0.4386, 0.1551], ["C", "1a", 0.9897, 0.1171, 0.1272], ["O", "1a", 0.0251, 0.7958, 0.8943], ["O", "1a", 0.0236, 0.8368, 0.7212], ["O", "1a", 0.0508, 0.6639, 0.8519], ["O", "1a", 0.0469, 0.5316, 0.3757], ["O", "1a", 0.0592, 0.4911, 0.5489], ["O", "1a", 0.0979, 0.3589, 0.5078], ["O", "1a", 0.4277, 0.1097, 0.392], ["O", "1a", 0.4383, 0.3474, 0.1663], ["O", "1a", 0.4728, 0.8807, 0.3792], ["O", "1a", 0.4683, 0.0174, 0.8081], ["O", "1a", 0.4773, 0.7007, 0.4833], ["O", "1a", 0.4912, 0.1218, 0.8832], ["O", "1a", 0.5123, 0.44, 0.9024], ["O", "1a", 0.5107, 0.8671, 0.0491], ["O", "1a", 0.528, 0.6869, 0.1503], ["O", "1a", 0.5291, 0.7887, 0.2289], ["O", "1a", 0.5236, 0.03, 0.5692], ["O", "1a", 0.5425, 0.3616, 0.8002], ["O", "1a", 0.58, 0.5413, 0.7227], ["O", "1a", 0.5887, 0.5213, 0.0599], ["O", "1a", 0.6042, 0.8043, 0.5547], ["O", "1a", 0.616, 0.4464, 0.2392], ["O", "1a", 0.6278, 0.1916, 0.7066], ["O", "1a", 0.6234, 0.2067, 0.465], ["O", "1a", 0.9899, 0.1479, 0.1985], ["O", "1a", 0.9859, 0.0153, 0.1578], ["O", "1a", 0.9933, 0.189, 0.0257]], "relaxed_in": "r²SCAN", "starting_structure": "a measured one from the Crystallography Open Database", "slab": {"atoms": 108, "thickness_A": 24.7, "surface_cell": {"a": 3.28, "b": 14.23, "gamma": 87.7}}}, "ground_state": {"method": "r²SCAN", "program": "dft", "energy_above_hull_meV_per_atom": 0, "magnetic_order": "none"}, "notes_on_the_results": {"notes": ["Relaxing moves Li atoms by up to 1.3 Å, so the values are of a face that has rearranged, and may no longer end as it was cut.", "The slab's lowest empty level lies 1.1 eV below the crystal's conduction band. It isn't counted as a state of the face, since it is bound by under 0.7 eV, if at all, and so probably spreads into the vacuum.", "Another cut of this face gives 0.64 J/m², as the mean of its two sides."]}, "run_times": {"this_property": ["The learned potential PET-OMat, first guess at the structure, which DFT may not use (54 atoms): 29 s on 4 vCPUs (Intel Xeon).", "The learned potential PET-OMat, screening and relaxations of candidate slabs, 4 runs: from 6.4 min (at most 128 atoms, 1 face) to 18 min (at most 128 atoms, 6 faces) on 16 vCPUs (AMD EPYC), summing to 48 min.", "r²SCAN single point, 27 runs: from 6 s (54 atoms, 4 k-points, cell with vacuum) to 59 s (108 atoms, 14 k-points, cell with vacuum) on 16 vCPUs, summing to 14 min.", "r²SCAN relaxation in a fixed cell, 12 runs (10 k-points, cell with vacuum): from 26 s (54 atoms, 6 steps) to 67 s (108 atoms, 7 steps) on 16 vCPUs (AMD EPYC), summing to 9.1 min.", "r²SCAN single point with band energies, 8 runs: from 11 s (54 atoms, 16 k-points, bands at 1 k-point) to 2.2 min (108 atoms, 14 k-points, bands at 29 k-points, cell with vacuum) on 16 vCPUs, summing to 12 min.", "HSE06 single point with band energies (54 atoms, 16 k-points, bands at 1 k-point): 44 s on 32 vCPUs (AMD EPYC).", "HSE06 single point, 6 runs (54 atoms, 4 k-points, cell with vacuum): 37 to 76 s each on 16 vCPUs, summing to 5.0 min.", "Together these used 24 vCPU-hours.", "These runs were for 6 cuts of its faces together."]}}